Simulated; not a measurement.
{"formula": "Ag15InAl4", "space_group": "P4/mmm", "property": "Bader charges", "method": {"name": "r²SCAN, with Bader's analysis of the density", "program": "our DFT code", "known_error": "In our tests on over 100 crystals, our DFT code's and VASP's mean charges of an element differed by 0.01 e in the median, and by about 0.3 e at most, in perchlorates, where our DFT code's match a calculation with all the electrons."}, "notes": ["Sites are numbered by element in the order of the structure's list, and are given only where an element's atoms differ by 0.05 e or more.", "A Bader charge is not an oxidation state: in a salt it's usually smaller, and in an alloy it also counts how the atoms share the space.", "Our own script averages the atoms' charges, and gives any maximum of the density on a bond between two like atoms of a non-metal or metalloid to those atoms.", "Electrons between the atoms, as in an electride, count as an atom's unless the density has a maximum there."], "values": {"mean_charges_e": {"Ag": -0.3, "In": 0.44, "Al": 1.01}, "charges_of_unlike_sites_e": {"Ag1": -0.18, "Ag2": -0.35, "Ag3": -0.32, "Ag4": -0.32, "Ag5": -0.24, "Ag6": -0.34}, "mean_basin_volumes_Å3": {"Ag": 18.2, "In": 18.2, "Al": 12.0}}, "structure": {"cell": {"a": 4.072, "c": 20.491}, "sites": [["Ag", "1a", 0, 0, 0], ["Ag", "2e", 0, 0.5, 0.5], ["Ag", "2g", 0, 0, 0.205], ["Ag", "2g", 0, 0, 0.4016], ["Ag", "4i", 0, 0.5, 0.1068], ["Ag", "4i", 0, 0.5, 0.3034], ["In", "1c", 0.5, 0.5, 0], ["Al", "2h", 0.5, 0.5, 0.2048], ["Al", "2h", 0.5, 0.5, 0.4019]], "relaxed_in": "r²SCAN", "starting_structure": "a calculated one from the Alexandria database"}, "ground_state": {"method": "r²SCAN", "program": "our DFT code", "energy_above_hull_meV_per_atom": 40, "magnetic_order": "none"}, "run_times": {"this_property": ["Our DFT code, r²SCAN single point with Bader charges (20 atoms, 676 k-points): 43 s on 16 vCPUs (Intel Xeon)."]}}